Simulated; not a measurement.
{"formula": "InVO(PO4)", "space_group": "P-1", "property": "altermagnetism and spin splitting", "method": {"name": "r²SCAN+U (U = 1 eV on V)", "program": "dft", "known_error": "Its classing of a given order agreed with a second analysis for all 137 antiferromagnets in our tests, so it is as sure as the calculated order and structure."}, "notes": ["These values belong to the calculated collinear order, which may well not be the real one, and another order would have others.", "The remaining notes are on the crystal's structure and ground state.", "In our tests on oxides, the gap in r²SCAN with a U missed measured ones by 0.5 eV on average, and was about as often too wide as too narrow.", "r²SCAN+U can choose the wrong magnetic order, or give one to a crystal that really has none."], "structure": {"cell": {"a": 5.11, "b": 6.28, "c": 6.674, "alpha": 109.38, "beta": 108.75, "gamma": 95.45}, "sites": [["In", "2i", 0.0748, 0.2922, 0.0134], ["V", "2i", 0.3414, 0.8673, 0.7445], ["P", "2i", 0.3312, 0.3117, 0.5988], ["O", "2i", 0.0801, 0.2909, 0.3849], ["O", "2i", 0.2318, 0.1649, 0.7173], ["O", "2i", 0.2697, 0.9903, 0.0394], ["O", "2i", 0.4222, 0.7696, 0.4629], ["O", "2i", 0.4384, 0.5653, 0.7745]], "relaxed_in": "r²SCAN+U (U = 1 eV on V)", "starting_structure": "a guess, made by putting other elements into another crystal's structure, and relaxing or resizing it with learned potentials"}, "values": {"is_altermagnet": false, "largest_spin_moment_within_a_sphere_μB": 1.52}, "ground_state": {"method": "r²SCAN+U", "program": "dft", "energy_above_hull_meV_per_atom": 0, "magnetic_order": "antiferromagnetic"}, "notes_on_the_results": {"notes": ["In the calculated order, spins are parallel out to 4.80 Å, and opposed in all of the V–V pairs at 4.87 Å and in none at 5.11 Å. The real crystal's pattern can be another.", "It isn't an altermagnet, since a translation takes one spin's atoms to the other's, which makes the two spins' bands the same at every k-point. None of the orders that were searched is one."]}}